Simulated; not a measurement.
{"formula": "Cu2TcCl6", "space_group": "R-3", "property": "one free layer's structure and bands, and the energy to peel it off the crystal", "method": {"name": "r²SCAN+rVV10, with HSE06 for the gap that is marked so", "program": "dft", "known_error": "Layers with moments or a Hubbard U are all but untested against measurement, and in our tests of r²SCAN+rVV10 on others its exfoliation energies lay within the wide scatter of measurements for three crystals and 35% under the one measurement for a fourth, the gaps of 11 monolayers were on average a fifth narrower than tunnelling spectra give on a substrate (which itself narrows them), and the ionisation energies of three dichalcogenides were within 0.15 eV of the usual values on a substrate, so that with the narrow gaps their affinities came out 0.4 to 0.6 eV too large, while wide-gap BN's ionisation energy was 1.5 eV too small. Those tests were all without HSE06."}, "notes": ["The gap is called direct or indirect in the zone of the layer's magnetic cell.", "Here k is in the reciprocal vectors of the layer's cell.", "The layer's values leave out spin–orbit coupling.", "The free layer keeps the order of spins that it has within the crystal, and no other was tried.", "The crystal's spins or orbitals distort it. The bulk structure given here averages that out, but the layer keeps it, and its strain and contacts are counted from the distorted crystal.", "The layer was relaxed with about 14 Å of vacuum between its images, keeping its symmetry, and wasn't tested for distortions or unstable vibrations. Its cell is converged to about 0.3% by its stress, with any steps made between relaxations in fixed cells.", "The space group and the ground state are the bulk crystal's, as are the sizes of the errors in the later notes, though their warnings about the method hold for the layer too.", "The remaining notes are on the crystal's structure and ground state.", "A non-collinear magnetic order, of which none was calculated, may be lower.", "Without a U, the gap in r²SCAN+rVV10 of a compound with moments on an open d shell can be several times too narrow.", "r²SCAN+rVV10 can choose the wrong magnetic order, or give one to a crystal that really has none."], "caution": "Some of these results are doubtful; see the notes after them.", "values": {"exfoliation_energy_meV_per_Å2": 18.4, "exfoliation_energy_meV_per_atom": 68, "layer_band_gap_eV": 0.86, "layer_gap_is_direct": null, "layer_least_direct_gap_eV": 0.89, "layer_least_direct_gap_at": "Γ", "layer_band_gap_hse06_eV": 1.92, "layer_ionisation_energy_eV": 6.16, "layer_electron_affinity_eV": 5.31, "layer_magnetic_order": "antiferromagnetic", "layer_thickness_between_outermost_nuclei_Å": 2.8, "layer_strain_when_freed_percent": {"least": 0.3, "greatest": 0.4}, "layer_spacing_in_the_crystal_Å": 5.74, "shortest_contact_between_layers_Å": 3.55}, "structure": {"free_layer": {"layer_group_in_its_standard_setting": "p-1", "cell": {"a": 6.226, "b": 10.724, "gamma": 90.16}, "columns": ["element", "x", "y", "height_Å", "moment_within_its_sphere_μB"], "atoms": [["Cu", 0.2477, 0.9153, -1.146, -0.03], ["Cu", 0.7477, 0.4153, -1.146, 0.03], ["Cu", 0.2523, 0.5847, 1.146, -0.03], ["Cu", 0.7523, 0.0847, 1.146, 0.03], ["Tc", 0.25, 0.25, 0.0, 1.93], ["Tc", 0.75, 0.75, 0.0, -1.93], ["Cl", 0.3948, 0.4083, -1.401, 0.03], ["Cl", 0.8948, 0.9083, -1.401, -0.03], ["Cl", 0.4405, 0.7438, -1.393, -0.03], ["Cl", 0.9405, 0.2438, -1.393, 0.03], ["Cl", 0.4119, 0.0976, -1.391, 0.03], ["Cl", 0.9119, 0.5976, -1.391, -0.03], ["Cl", 0.0881, 0.4024, 1.391, 0.03], ["Cl", 0.5881, 0.9024, 1.391, -0.03], ["Cl", 0.0595, 0.7562, 1.393, -0.03], ["Cl", 0.5595, 0.2562, 1.393, 0.03], ["Cl", 0.1052, 0.0917, 1.401, 0.03], ["Cl", 0.6052, 0.5917, 1.401, -0.03]], "relaxed_in": "r²SCAN+rVV10"}, "bulk_crystal": {"cell": {"a": 6.187, "c": 17.206}, "sites": [["Cu", "6c", 0, 0, 0.2551], ["Tc", "3a", 0, 0, 0], ["Cl", "18f", -0.0173, 0.3019, 0.9192]], "relaxed_in": "r²SCAN+rVV10", "starting_structure": "a calculated one, made by putting other elements into a structure from the Materials Project or the Crystallography Open Database and relaxing it with the learned potential PET-OMat"}}, "ground_state": {"method": "r²SCAN+rVV10", "program": "dft", "energy_above_hull_meV_per_atom": 0, "magnetic_order": "antiferromagnetic"}, "notes_on_the_results": {"notes": ["The layer's gap comes out indirect, with its valence top at Γ and its conduction bottom at k = (0.5, −0.5), but by under 0.1 eV, too little for the method to settle.", "In HSE06, by the DFT code, at the same positions and without spin–orbit coupling, the layer's gap is 1.92 eV. The crystal's gap in HSE06 is 1.87 eV.", "The cell given is the layer's magnetic one, with 2 times the area of its chemical cell.", "The shortest contact between the crystal's layers is Cu–Cl, which may be partly a chemical bond, unlike those in the van der Waals crystals of our tests.", "The remaining notes are on the crystal's structure and ground state.", "In its magnetic order, a distortion strains the crystal by up to 0.3% and shifts atoms by up to 0.02 Å, which is averaged out in the structure that is given."]}, "run_times": {"this_property": ["r²SCAN+rVV10 single point, 8 runs (18 atoms, spin-polarised): from 12 s to 20 s (both of those: 105 k-points) on 16 vCPUs (AMD EPYC), summing to 2.1 min.", "r²SCAN+rVV10 relaxation in a fixed cell, 5 runs (18 atoms, 15 k-points, spin-polarised, cell with vacuum): from 17 s (4 steps) to 22 s (5 steps) on 16 vCPUs (AMD EPYC), summing to 96 s.", "r²SCAN+rVV10 single point with band energies, 2 runs (18 atoms, 15 k-points, spin-polarised, cell with vacuum): 43 s (bands at 43 k-points) and 72 s (bands at 77 k-points) on 16 vCPUs (AMD EPYC).", "HSE06 single point with band energies (18 atoms, 4 k-points, bands at 4 k-points, spin-polarised, cell with vacuum): 58 s on 32 vCPUs (AMD EPYC).", "HSE06 single point with band energies (18 atoms, 18 k-points, bands at 4 k-points, spin-polarised): 32 s on 16 vCPUs (AMD EPYC).", "Together these used 2.2 vCPU-hours."]}}